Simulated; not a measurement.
{"formula": "Ca3FeAlZr2SiO12", "space_group": "I-42d", "property": "relaxed structure and formation energy", "method": {"name": "r²SCAN+U (U = 2.5 eV on Fe)", "program": "dft", "known_error": "On oxides and halides with a U in our tests, it missed measured formation enthalpies by 0.03 eV per atom and volumes by 1% on average. Its competing phases and elements may have used any of our builds. Put on one zero, their energies agreed within 0.13 meV per atom in nine of ten, but about one magnetic run in fifty ended in another state."}, "notes": ["A learned potential took the relaxation's first steps, and DFT finished it. No distortion of lower symmetry was looked for, except any that an order of spins or orbitals brings, so the crystal may be unstable against one.", "The hull is built from a list of measured and predicted phases of these elements, in the same method. Most of those were relaxed by a learned potential and then loosely by DFT, which in a few left the potential's cell as it was.", "The energies of the metals with a U, and of O₂, F₂ and Cl₂, each have a shift that is fitted to measured formation enthalpies.", "A label such as Ca1 counts that element's sites, in the structure's order.", "Our list of phases has no other structure of this formula, so none was compared.", "The relaxed crystal is itself among the listed phases, one from the Materials Project.", "In our tests on oxides, the gap in r²SCAN with a U missed measured ones by 0.5 eV on average, and was about as often too wide as too narrow.", "r²SCAN+U can choose the wrong magnetic order, or give one to a crystal that really has none."], "values": {"formation_energy_eV_per_atom": -3.344, "energy_above_hull_meV_per_atom": 0, "band_gap_eV": 3.34, "gap_is_direct": true, "least_direct_gap_eV": 3.34, "density_g_per_cm3": 4.08, "volume_Å3_per_atom": 12.34, "magnetic_order": "antiferromagnetic", "kind_of_order_is_decided_in_this_method": true, "net_moment_μB_per_formula_unit": 0.0, "dimensions_of_bonding": 3, "is_polar": false, "nearest_neighbours_Å": {"Si–O": 1.64, "Al–O": 1.78, "Fe–O": 1.88, "Zr–O": 2.06, "Ca–O": 2.37}, "neighbours": {"Ca1, Ca2 and Ca3": "8 O at 2.37 to 2.70 Å", "Fe": "4 O (2 at 1.88 and 2 at 1.89 Å) [FeO₄ tetrahedron, angles 96 to 118°]", "Al": "4 O at 1.78 Å [AlO₄ tetrahedron, angles 100 to 116°]", "Zr": "6 O at 2.06 to 2.14 Å [ZrO₆ octahedron, angles 84 to 94°]", "Si1 and Si2": "4 O at 1.64 Å [SiO₄ tetrahedron, angles 104 to 113°]", "O1 and O5": "1 Fe at 1.88 to 1.89 Å, 1 Zr at 2.07 to 2.08 Å (Fe–O–Zr 123 to 126°) and 2 Ca at 2.37 to 2.46 Å", "O2 and O6": "1 Al at 1.78 Å, 1 Zr at 2.06 to 2.07 Å (Al–O–Zr 129 to 132°) and 2 Ca at 2.40 to 2.57 Å", "O3 and O4": "1 Si at 1.64 Å, 1 Zr at 2.14 Å (Si–O–Zr 134 to 138°) and 2 Ca at 2.46 to 2.70 Å"}, "shortest_distances_of_other_pairs_Å": {"Ca–Si": 3.11, "Ca–Al": 3.13, "Ca–Fe": 3.17, "Ca–Zr": 3.47, "Al–Zr": 3.48, "Zr–Si": 3.49, "Fe–Zr": 3.49, "Fe–Al": 3.82, "Ca–Ca": 3.83, "Al–Si": 3.85, "Fe–Si": 3.85}, "lowest_mixture_of_other_formulas": [{"formula": "Ca3Fe2Zr2SiO12", "space_group": "I4_1/acd", "share_of_atoms": 0.5, "formation_energy_eV_per_atom": -3.126, "structure_is_from": "the Materials Project"}, {"formula": "Ca2Al2SiO7", "space_group": "P2_1", "share_of_atoms": 0.3, "formation_energy_eV_per_atom": -3.408, "structure_is_from": "the Materials Project"}, {"formula": "Ca2Zr7O16", "space_group": "R-3", "share_of_atoms": 0.125, "formation_energy_eV_per_atom": -3.781, "structure_is_by_analogy": true}, {"formula": "CaZrO3", "space_group": "Pnma", "share_of_atoms": 0.075, "formation_energy_eV_per_atom": -3.683, "structure_is_from": "the Materials Project"}], "energy_above_that_mixture_meV_per_atom": -9}, "structure": {"cell": {"a": 12.604, "c": 12.425}, "sites": [["Ca", "8c", 0, 0, 0.2501], ["Ca", "8d", 0.123, 0.25, 0.125], ["Ca", "8d", 0.6264, 0.25, 0.125], ["Fe", "8d", 0.3744, 0.25, 0.125], ["Al", "8d", 0.8746, 0.25, 0.125], ["Zr", "16e", -0.0004, 0.248, 0.8752], ["Si", "4a", 0, 0, 0], ["Si", "4b", 0, 0, 0.5], ["O", "16e", 0.0266, 0.1893, 0.721], ["O", "16e", 0.0342, 0.6981, 0.029], ["O", "16e", 0.0427, 0.0938, 0.4192], ["O", "16e", 0.0478, 0.5903, 0.3317], ["O", "16e", 0.153, 0.7252, 0.8196], ["O", "16e", 0.1531, 0.2161, 0.923]], "relaxed_in": "r²SCAN+U (U = 2.5 eV on Fe)", "before_relaxation": {"source": "a calculated one from the Materials Project", "space_group": "I-42d", "cell": {"a": 12.739, "c": 12.579}, "sites": [["Ca", "8c", 0, 0, 0.2489], ["Ca", "8d", 0.124, 0.25, 0.125], ["Ca", "8d", 0.6251, 0.25, 0.125], ["Fe", "8d", 0.3742, 0.25, 0.125], ["Al", "8d", 0.8745, 0.25, 0.125], ["Zr", "16e", 0.0007, 0.249, 0.8763], ["Si", "4a", 0, 0, 0], ["Si", "4b", 0, 0, 0.5], ["O", "16e", 0.0273, 0.1905, 0.7218], ["O", "16e", 0.0337, 0.6972, 0.0303], ["O", "16e", 0.0446, 0.0927, 0.4188], ["O", "16e", 0.0462, 0.5911, 0.3312], ["O", "16e", 0.1524, 0.725, 0.8211], ["O", "16e", 0.1546, 0.2167, 0.9245]]}}, "notes_on_the_results": {"notes": ["Through its 8 O, Ca1 shares edges with 4 Ca, 4 Zr and 2 Si, and corners with 2 Fe and 2 Al. Through its 8 O, Ca2 shares edges with 4 Ca, 1 Fe, 1 Al and 4 Zr, and corners with 2 Al and 2 Si. Through its 8 O, Ca3 shares edges with 4 Ca, 1 Fe, 1 Al and 4 Zr, and corners with 2 Fe and 2 Si. Through its 4 O, Fe shares edges with 2 Ca, and corners with 4 Ca and 4 Zr. Through its 4 O, Al shares edges with 2 Ca, and corners with 4 Ca and 4 Zr. Through its 6 O, Zr shares edges with 6 Ca, and corners with 2 Fe, 2 Al and 2 Si. Through its 4 O, each Si shares edges with 2 Ca, and corners with 4 Ca and 4 Zr.", "The formation energy is relative to fcc Ca, Fe's fitted energy, fcc Al, ω-Zr (not its usual form), diamond Si and O₂'s fitted energy.", "Occupations of the d shells' natural orbitals, out of 1 for each spin, with U = 2.5 eV on Fe: Fe, majority 1.00, 0.99 × 4 and minority 0.23, 0.21, 0.18, 0.13, 0.11.", "The band gap is direct, at the zone-boundary point k = (1, 0, 0). Here k is in the reciprocal axes of the conventional cell."]}, "run_times": {"relaxation_and_ground_state": ["The learned potential PET-OMat, first guess at the structure, which DFT may not use (80 atoms): 15 s on 4 vCPUs (AMD EPYC).", "r²SCAN+U single point, 2 runs (80 atoms, 16 k-points, spin-polarised): 64 to 79 s each on 4 vCPUs.", "r²SCAN+U single point, 9 runs: from 11 s (80 atoms, 16 k-points, light settings) to 85 s (80 atoms, 45 k-points, spin-polarised) on 16 vCPUs (AMD EPYC), summing to 6.4 min.", "r²SCAN+U relaxation (80 atoms, 16 k-points, spin-polarised, 5 steps): 7 s on one H100 GPU.", "r²SCAN+U single point with band energies, 2 runs (80 atoms, 45 k-points, spin-polarised): 1.9 min (bands at 23 k-points) and 2.3 min (bands at 20 k-points) on 16 vCPUs (AMD EPYC).", "Together these used 3.0 vCPU-hours and 7 s of an H100."]}}